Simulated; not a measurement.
{"formula": "Ba2AgZn5", "space_group": "Cmcm", "property": "orbital make-up of the electronic states", "method": {"name": "r²SCAN, with Löwdin's projections of the states", "program": "our DFT code", "known_error": "In our tests on 61 crystals, our DFT code and VASP agreed within 0.05 eV on a centre and 1 point on a share nine times in ten, but another choice of orbitals often changes a share by 10 to 60% of itself, and typically moves a centre by 0.1 eV, or by 0.3 for an early metal's d and 0.7 for a metal's p."}, "notes": ["Our DFT code projects the states on free atoms' orbitals, made orthogonal by Löwdin's method, and our own script averages over energy, so counts and shares are approximate.", "A shell's centre is the mean energy of the middle 80% of its filled states, over all its element's atoms, and its marks are the means around their 10% and 90% points. Its count includes its share of the bonds, so a formally empty shell has one too.", "In our tests against measurement (in arXiv:1505.05245 and arXiv:2007.11150), r²SCAN put the d states of Zn and Cd 1.6 to 3.2 eV too high.", "Energies are from the Fermi level, and states are counted down to −12 eV, or −17 for Ba 5p and Zn 3d. A shell may have gaps between its marks, so its centre is a mean and needn't be a level. Weight in a distant band can pull a mark far out, and the centre too.", "Densities of states are of both spins, and are converged to about 5%, except beside narrow peaks and in dips. Those at the Fermi level are averaged over about 0.1 eV, so beside a steep edge they take in its tail.", "The empty d shell of Ba is projected on for the shares, and not for the counts.", "The d shell of Ba is wide enough to take in part of the neighbours' states, so its weight at the Fermi level can be too high.", "These states are calculated without spin–orbit coupling, which would split Ba 5p."], "caution": "Some of these results are doubtful; see the notes after them.", "values": {"filled_shells": {"Ba 5p": {"electrons_per_atom": 6.0, "centre_eV": -13.82, "lower_mark_eV": -14.2, "upper_mark_eV": -13.5}, "Ag 4d": {"electrons_per_atom": 9.9, "centre_eV": -5.0, "lower_mark_eV": -5.2, "upper_mark_eV": -4.7}, "Zn 3d": {"electrons_per_atom": 10.0, "centre_eV": -7.35, "lower_mark_eV": -7.8, "upper_mark_eV": -7.0}}, "states_at_the_fermi_level_per_eV_per_atom": 0.55, "mean_states_per_eV_per_atom_in_ranges_from_the_fermi_level": {"−1.5 to 0 eV": 0.41, "−0.3 to 0 eV": 0.54, "0 to 0.3 eV": 0.57, "0 to 1.5 eV": 0.54}, "shares_at_the_fermi_level_percent": {"Ba 5d": 45, "Zn 3d": 1, "Ag 4d": 1, "the rest": 54}, "states_at_the_fermi_level_per_eV_per_atom_of_its_element": {"Ba 5d": 0.98, "Ag 4d": 0.023, "Zn 3d": 0.005}}, "structure": {"cell": {"a": 4.602, "b": 17.392, "c": 9.59}, "sites": [["Ba", "4a", 0, 0, 0], ["Ba", "4c", 0, 0.1968, 0.25], ["Ag", "4c", 0, 0.5546, 0.25], ["Zn", "4c", 0, 0.3967, 0.25], ["Zn", "8f", 0, 0.1823, 0.6172], ["Zn", "8f", 0, 0.3418, 0.5034]], "relaxed_in": "r²SCAN", "starting_structure": "a calculated one from the Alexandria database"}, "ground_state": {"method": "r²SCAN", "program": "our DFT code", "energy_above_hull_meV_per_atom": 73, "magnetic_order": "none"}, "notes_on_the_results": {"notes": ["Within 1.5 eV of the Fermi level the density of states, per eV and atom and averaged over about 0.1 eV, is highest (0.60) at −0.45 eV. It stays above half of that from −1.03 to +1.48 eV. Within 1.5 eV of the Fermi level it is lowest (0.26) at −1.35 eV.", "The rest of the states lies in shells that aren't named, such as most elements' outer s, or in no orbital, as between the atoms. At the Fermi level it is so large that the named shells are a poor description. Most metals' empty p shells aren't projected on, so their neighbours' counts and shares take in part of that weight."]}, "run_times": {"this_property": ["Our DFT code, r²SCAN single point with density of states, 2 runs (16 atoms, 256 k-points, 1,575-point k-mesh for the density of states): 67 to 72 s each on 16 vCPUs (AMD EPYC).", "Of these, the runs added for the analysis of the shells (methods run: r²SCAN) used 19 vCPU-minutes.", "Of these, the runs added for the analysis of the Fermi level (methods run: r²SCAN) used 18 vCPU-minutes.", "A calculation may also rest on runs that weren't added for it."]}}